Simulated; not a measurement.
{"formula": "CoTi3V2(PO4)6", "space_group": "P1", "property": "magnetic ground state among collinear orders", "method": {"name": "r²SCAN+U (U = 2.3 eV on Co, 1.4 eV on Ti and 1 eV on V)", "program": "dft", "known_error": "On oxides and halides with a U in our tests, it told rightly whether a magnet has a net moment or is an antiferromagnet in 158 of 184, missed measured ordered moments by 0.3 μB on average, and gave an order to 10 of 11 that really have none. Its competing phases and elements may have used any of our builds. Put on one zero, their energies agreed within 0.13 meV per atom in nine of ten, but about one magnetic run in fifty ended in another state."}, "notes": ["The moments are spins alone, and a site's is that within a sphere whose radius is about 0.4 of its atom's shortest bond.", "A label such as Ti2 counts that element's sites, in the structure's order.", "In our tests on oxides, the gap in r²SCAN with a U missed measured ones by 0.5 eV on average, and was about as often too wide as too narrow.", "With a U, an order of the d orbitals can distort a crystal far more than it really does."], "caution": "Some of these results are doubtful; see the notes after them.", "values": {"magnetic_order": "ferromagnetic", "kind_of_order_is_decided_in_this_method": false, "net_moment_μB_per_formula_unit": 9.0, "magnetisation_T": 0.24, "site_moments_μB": {"Co": 2.61, "Ti2": 0.04, "Ti3": 0.07, "V1": 2.3, "V2": 2.24}, "list_of_orders": [{"order": "parallel spins", "energy_meV_per_magnetic_atom": 0}, {"order": "spins opposed in none of the Co–V2 pairs at 2.90 Å, half of the Co–V1 pairs at 4.98 Å, all at 5.00 Å and 1/3 of the V1–V2 pairs at 6.02 Å", "energy_meV_per_magnetic_atom": 0.4}, {"order": "spins opposed in none of the Co–V2 pairs at 2.90 Å, all of the Co–V1 pairs at 4.98 Å, none at 5.00 Å and 1/3 of the V1–V2 pairs at 6.02 Å", "energy_meV_per_magnetic_atom": 0.4}, {"order": "spins opposed in all of the Co–V2 pairs at 2.90 Å, none of the Co–V1 pairs at 4.98 Å, none at 5.00 Å and none of the V1–V2 pairs at 6.02 Å", "energy_meV_per_magnetic_atom": 1.3}, {"order": "Co opposed to V (spins opposed in all of the Co–V2 pairs at 2.90 Å, all of the Co–V1 pairs at 4.98 Å, all at 5.00 Å and none of the V1–V2 pairs at 6.02 Å)", "energy_meV_per_magnetic_atom": 1.3}]}, "structure": {"cell": {"a": 8.476, "b": 8.483, "c": 8.483, "alpha": 60.76, "beta": 60.73, "gamma": 60.8}, "sites": [["Co", "1a", 0, 0, 0], ["Ti", "1a", 0.2113, 0.2146, 0.2153], ["Ti", "1a", 0.5024, 0.505, 0.5065], ["Ti", "1a", 0.7144, 0.718, 0.7179], ["V", "1a", 0.3586, 0.3612, 0.3624], ["V", "1a", 0.8568, 0.8608, 0.8609], ["P", "1a", 0.104, 0.4027, 0.8154], ["P", "1a", 0.3149, 0.9046, 0.6076], ["P", "1a", 0.3989, 0.8136, 0.109], ["P", "1a", 0.6047, 0.3181, 0.9053], ["P", "1a", 0.8108, 0.1081, 0.4026], ["P", "1a", 0.9022, 0.6072, 0.3187], ["O", "1a", 0.0444, 0.2509, 0.8428], ["O", "1a", 0.0996, 0.447, 0.3031], ["O", "1a", 0.1233, 0.9039, 0.7635], ["O", "1a", 0.1689, 0.3562, 0.9796], ["O", "1a", 0.2471, 0.839, 0.0504], ["O", "1a", 0.2663, 0.433, 0.6186], ["O", "1a", 0.2992, 0.1021, 0.4477], ["O", "1a", 0.3514, 0.9787, 0.1731], ["O", "1a", 0.3776, 0.7508, 0.5237], ["O", "1a", 0.4303, 0.617, 0.2708], ["O", "1a", 0.4448, 0.3014, 0.1031], ["O", "1a", 0.476, 0.8618, 0.673], ["O", "1a", 0.5202, 0.3807, 0.7519], ["O", "1a", 0.5963, 0.8061, 0.9472], ["O", "1a", 0.6138, 0.2696, 0.4346], ["O", "1a", 0.6691, 0.4801, 0.8621], ["O", "1a", 0.748, 0.5235, 0.3814], ["O", "1a", 0.7615, 0.1276, 0.9033], ["O", "1a", 0.8023, 0.9467, 0.6005], ["O", "1a", 0.8379, 0.0502, 0.25], ["O", "1a", 0.8589, 0.6727, 0.4799], ["O", "1a", 0.902, 0.763, 0.1272], ["O", "1a", 0.9431, 0.6005, 0.8065], ["O", "1a", 0.9752, 0.1728, 0.3565]], "relaxed_in": "r²SCAN+U (U = 2.3 eV on Co, 1.4 eV on Ti and 1 eV on V)", "starting_structure": "a calculated one from the Materials Project"}, "ground_state": {"method": "r²SCAN+U", "program": "dft", "energy_above_hull_meV_per_atom": 27}, "notes_on_the_results": {"notes": ["By their coarse meshes of k-points, the list's energies can be several meV off.", "The crystal's structure is within 0.1 Å of space group R3.", "The crystal's relaxation began in space group R3 with 36 atoms in the primitive cell, and didn't keep that symmetry.", "The lowest calculated mixture of competing phases rests on the fitted energy of Co, with which that metal's compounds are usually off by 0.1 eV for each of its atoms, and seldom by over 0.3. Alloys and other metal-rich compounds of Co are left out in r²SCAN+U, and one of them might lower the mixture.", "The magnetic order is undecided, since the lowest states are too close to rank with confidence. One of them has opposed spins and no net moment, and the values are for another.", "This is the lowest state found from 33 collinear starts. The list's distances and energies, per Co or V atom, are from rougher runs with fewer k-points, on the structure relaxed from parallel spins. With the full k-points, and relaxed only where that promised a gain, the best other state lies 0.4 meV per Co or V atom higher. In the rougher runs, an opposed order at +1.3 meV per Co or V atom has a gap in r²SCAN+U that is 0.07 eV wider than parallel spins'. The list leaves out further states, from +0.4 up.", "The electrons with a U may settle in several states, and this is the lowest that a search found in this cell. The orbitals with a U have less symmetry than the starting structure, and the atoms were free to follow. A run that starts from free atoms' orbitals, with high parallel spins, ends instead in a metal. That lies 26 meV per atom above the lowest state that a search of the orbitals finds, with both on a starting guess that a learned potential had relaxed and DFT hadn't."]}}